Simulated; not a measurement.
{"formula": "Tl8NpS6", "space_group": "R-3", "property": "relaxed structure and formation energy", "method": {"name": "r²SCAN+rVV10", "program": "dft", "known_error": "On compounds of Pa to Cm in our tests, with or without rVV10, it missed over 50 measured formation enthalpies by 0.07 to 0.08 eV per atom and 147 volumes by 2.2% on average."}, "notes": ["A learned potential took the relaxation's first steps, and DFT finished it. No distortion of lower symmetry was looked for, except any that an order of spins or orbitals brings, so the crystal may be unstable against one.", "The values with spin–orbit coupling rest on a further run, with no atom moved and the spins started along c. All the others leave it out. With Pa to Cm we haven't tested the coupling's effect on the formation energy against measurement, and it can differ much between functionals and between programs.", "The hull is built from a list of measured and predicted phases of these elements, in the same method. Most of those were relaxed by a learned potential and then loosely by DFT, which in a few left the potential's cell as it was.", "In our tests the cohesive energies of Th to Cm missed by up to 1 eV per atom.", "Without spin–orbit coupling, which lowers free atoms of Tl, Pb, Bi and Po, the cohesive energy is too high.", "A label such as Tl1 counts that element's sites, in the structure's order.", "The formation energy is relative to hcp Tl, α-Np and orthorhombic S₈.", "Our list of phases has no other structure of this formula, so none was compared.", "A partly filled 5f shell has several states in r²SCAN, and a calculation can end in one that is up to 0.1 eV per atom above the lowest, with another gap and another ranking of the magnetic orders.", "The moments on neptunium are the spins alone, without the orbital moment, which opposes the spin and is usually as large or larger. The real moments on neptunium, and their order, may be quite different, or they may vanish.", "Neptunium has no stable isotope, so this crystal is radioactive.", "r²SCAN+rVV10 can choose the wrong magnetic order, or give one to a crystal that really has none."], "values": {"formation_energy_eV_per_atom": -0.712, "energy_above_hull_meV_per_atom": 31, "cohesive_energy_eV_per_atom": 3.53, "band_gap_eV": 1.27, "gap_is_direct": true, "least_direct_gap_eV": 1.27, "density_g_per_cm3": 7.88, "volume_Å3_per_atom": 28.99, "magnetic_order": "antiferromagnetic", "kind_of_order_is_decided_in_this_method": true, "net_moment_μB_per_formula_unit": 0.0, "formation_energy_with_spin_orbit_eV_per_atom": -0.647, "band_gap_with_spin_orbit_eV": 1.22, "dimensions_of_bonding": 2, "is_polar": false, "nearest_neighbours_Å": {"Np–S": 2.72, "Tl–S": 2.82}, "neighbours": {"Tl1": "6 S (3 at 3.08 and 3 at 3.16 Å) [TlS₆ octahedron, angles 78 to 97°]", "Tl2": "3 S (1 at 2.82, 1 at 2.89 and 1 at 3.14 Å) and 3 Tl (1 at 3.60 and 2 at 3.66 Å)", "Np": "6 S at 2.72 Å [NpS₆ octahedron]", "S": "1 Np at 2.72 Å and 5 Tl at 2.82 to 3.16 Å"}, "lowest_mixture_of_other_formulas": [{"formula": "Tl4NpS4", "space_group": "C2/m", "share_of_atoms": 0.6, "formation_energy_eV_per_atom": -0.96, "structure_is_from": "Alexandria"}, {"formula": "Tl2S", "space_group": "P3", "share_of_atoms": 0.4, "formation_energy_eV_per_atom": -0.418, "structure_is_from": "the Materials Project"}], "energy_above_that_mixture_meV_per_atom": 31}, "structure": {"cell": {"a": 7.421, "c": 27.351}, "sites": [["Tl", "6c", 0, 0, 0.3307], ["Tl", "18f", 0.004, 0.3196, 0.2154], ["Np", "3a", 0, 0, 0], ["S", "18f", 0.0184, 0.3001, 0.0603]], "relaxed_in": "r²SCAN+rVV10", "before_relaxation": {"source": "a calculated one from the Alexandria database", "space_group": "R-3", "cell": {"a": 7.568, "c": 28.13}, "sites": [["Tl", "6c", 0, 0, 0.3323], ["Tl", "18f", 0.0037, 0.3264, 0.2183], ["Np", "3a", 0, 0, 0], ["S", "18f", 0.0095, 0.2922, 0.0585]]}}, "notes_on_the_results": {"notes": ["Through its 6 S, Tl1 shares edges with 9 Tl and 3 Np, and corners with 6 Tl (Tl–S–Tl 165 to 170°). Through its 3 S, Tl2 shares edges with 2 Tl and 1 Np, and corners with 8 Tl (Tl–S–Tl 85 to 170°) and 1 Np. Through its 6 S, Np shares edges with 12 Tl, and corners with 6 Tl.", "The strongest bonds, judged by their lengths, form layers, and the shortest contact between those is Tl–Tl at 3.60 Å.", "Its gap is called direct or indirect in the zone of the magnetic cell, which is twice as large as the crystal's primitive cell and folds its bands. r²SCAN puts the filled 5f levels of neptunium too high and the empty ones too low, so the real gap may be much wider than r²SCAN's."]}, "run_times": {"relaxation_and_ground_state": ["The learned potential PET-OMat, first guess at the structure, which DFT may not use (15 atoms): 9 s on 4 vCPUs (AMD EPYC).", "r²SCAN+rVV10 single point, 4 runs (15 atoms): from 58 s (16 k-points, light settings) to 5.7 min (25 k-points, spin-polarised) on 4 vCPUs (Intel Xeon), summing to 11 min.", "r²SCAN+rVV10 single point, 3 runs (30 atoms, spin-polarised, light settings): from 38 s to 4.9 min (both of those: 16 k-points) on 16 vCPUs (Intel Xeon), summing to 6.7 min.", "r²SCAN+rVV10 single point (30 atoms, 54 k-points, spin-polarised): 7.1 min on 32 vCPUs (Intel Xeon).", "r²SCAN+rVV10 relaxation, 6 runs (spin-polarised): from 1.9 min (15 atoms, 100 k-points, 6 steps) to 8.7 min (30 atoms, 54 k-points, 2 steps) on 16 vCPUs, summing to 29 min.", "r²SCAN+rVV10 relaxation, 2 runs (30 atoms, spin-polarised): 4.1 min (18 k-points, 3 steps) and 12 min (54 k-points, 2 steps) on 32 vCPUs.", "r²SCAN+rVV10 single point with band energies, 3 runs (30 atoms, spin-polarised): from 2.3 min (8 k-points, bands at 8 k-points) to 18 min (54 k-points, bands at 75 k-points) on 16 vCPUs (Intel Xeon), summing to 34 min.", "r²SCAN+rVV10+SOC single point with band energies (30 atoms, 8 k-points, bands at 8 k-points): 16 min on 16 vCPUs (Intel Xeon).", "Together these used 36 vCPU-hours."]}}